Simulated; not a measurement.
{"formula": "ZrAu2Zn8", "space_group": "Immm", "property": "plasma frequency and Fermi velocity", "method": {"name": "r²SCAN", "program": "The DFT code and BoltzTraP2 26.3.1", "known_error": "In our tests on 28 metals, its plasma frequencies missed the measured ones by 13% in the median and were mostly too high, most of all in the magnets Fe and FeSn, at 1.7 and 2.6 times the measured."}, "notes": ["BoltzTraP2 interpolated the bands from 3932 irreducible k-points. The sums over the Fermi surface are at 300 K, without spin–orbit coupling. The plasma frequency is Drude's, unscreened. All electrons are taken to have one mean free path λ, which isn't calculated. Correlations that make electrons heavier are left out."], "structure": {"cell": {"a": 4.439, "b": 7.305, "c": 10.93}, "sites": [["Zr", "2a", 0, 0, 0], ["Au", "4h", 0, 0.2136, 0.5], ["Zn", "4i", 0, 0, 0.2824], ["Zn", "4j", 0.5, 0, 0.1624], ["Zn", "8l", 0, 0.3232, 0.1331]], "relaxed_in": "r²SCAN", "starting_structure": "a calculated one from the Alexandria database"}, "values": {"plasma_frequency_eV": 4.02, "rms_fermi_velocity_1e5_m_per_s": 6.11, "resistivity_times_mean_free_path_1e-16_ohm_m2": 20.8, "lowest_plasma_frequency_eV": 2.99, "highest_plasma_frequency_eV": 5.31, "resistivity_times_mean_free_path_along_best_axis_1e-16_ohm_m2": 12.6, "resistivity_times_mean_free_path_along_worst_axis_1e-16_ohm_m2": 35.6}, "ground_state": {"method": "r²SCAN", "program": "dft", "energy_above_hull_meV_per_atom": 75, "magnetic_order": "none"}, "notes_on_the_results": {"notes": ["The plasma frequency is 5.31 eV along a, 3.38 along c and 2.99 along b, with a root mean square of 4.02. On their own k-mesh, these sums have 0.27 states per eV and atom at the Fermi level.", "The resistivity times λ is 12.6 × 10⁻¹⁶ Ω m² along a, 27.2 along c and 35.6 along b, with a harmonic mean of 20.8."]}, "run_times": {"this_property": ["r²SCAN single point with band energies, 11 runs (11 atoms, 288 k-points): from 11 s (bands at 98 k-points) to 54 s (bands at 1,311 k-points) on 16 vCPUs (AMD EPYC), summing to 5.3 min.", "BoltzTraP2, band interpolation and Boltzmann transport, 4 runs (11 atoms, 6 bands): from 5 s (200 irreducible k-points) to 12 s (1,268 irreducible k-points) on 4 vCPUs (AMD EPYC), summing to 31 s.", "BoltzTraP2, band interpolation and Boltzmann transport (11 atoms, 6 bands, 3,932 irreducible k-points): 47 s on 32 vCPUs (AMD EPYC).", "Together these used 1.9 vCPU-hours."]}}